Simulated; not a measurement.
{"formula": "CaMg3Ga2", "space_group": "Immm", "property": "optical response and colour of a metal", "method": {"name": "r²SCAN", "program": "dft", "known_error": "In our tests on 21 metals, its reflectance near 633 nm missed the measured one by 4 percentage points in the median, but by 19 to 28 in copper, TiN and AuAl₂, and in an earlier test by 38 in VN."}, "notes": ["The spectrum is that of independent particles, without local fields or spin–orbit coupling. The free electrons' damping isn't calculated, but taken as 0.1 eV. The transitions between bands are smeared by 0.1 eV, and their lifetimes, which would smooth peaks and dips, are left out.", "A reflectance is a flat surface's at normal incidence, and the colour is that of its mirror reflection in daylight. They and ε are means over polarisations. The film is free-standing and has that mean ε, and the sunlight is AM1.5G. The sphere is far smaller than the wavelength, and a value for a range is a mean over photon energy.", "The lowest plasmon is taken as the first energy at which ε₁ rises through zero with an ε₂ under 2, or under 5 if that zero is sharp. The strongest peak of energy loss can lie far higher. Over 8 eV ε₁ often grazes zero, so the plasmon can be many eV wide, and another zero could have counted. Its energy hasn't been tested against measurement."], "structure": {"cell": {"a": 4.494, "b": 8.51, "c": 14.107}, "sites": [["Ca", "4i", 0, 0, 0.1302], ["Mg", "4g", 0, 0.3313, 0], ["Mg", "8l", 0, 0.1942, 0.3327], ["Ga", "4h", 0, 0.3542, 0.5], ["Ga", "4j", 0.5, 0, 0.3043]], "relaxed_in": "r²SCAN", "starting_structure": "a calculated one from the Alexandria database"}, "values": {"unscreened_plasma_energy_of_free_electrons_eV": 3.92, "least_unscreened_plasma_energy_over_polarisations_eV": 3.18, "polarisation_of_plasmon_and_onset": "along a", "lowest_plasmon_eV": 12.28, "interband_onset_eV": null, "reflectance_percent": {"450 nm": 66, "550 nm": 66, "633 nm": 65, "650 nm": 65}, "permittivity_at_633_nm": {"ε1": -6.8, "ε2": 35}, "interband_ε2": {"0.5 eV": 34, "0.75 eV": 21, "1 eV": 20, "1.25 eV": 22, "1.5 eV": 32, "2 eV": 33, "3 eV": 13, "5 eV": 3.3}, "plasmonic_quality_−ε1/ε2_at_633_nm": 0.2, "colour_CIELAB": {"L*": 85, "a*": 0, "b*": 0, "C*": 0}, "sunlight_absorbed_by_an_opaque_piece_percent": 38, "daylight_through_a_10_nm_film_percent": 15, "width_of_hyperbolic_range_eV": 0.0, "absorption_of_a_small_sphere_in_water_um2_per_um3": {"400 to 700 nm": 12, "700 to 1350 nm": 4.1}, "mean_interband_ε2_from_800_to_2500_nm": 24}, "ground_state": {"method": "r²SCAN", "program": "dft", "energy_above_hull_meV_per_atom": 17, "magnetic_order": "none"}, "notes_on_the_results": {"notes": ["The free electrons' plasma energy is 3.92 eV (4.3 along a, 4.2 along b and 3.2 along c). The plasmon is given for light polarised along a, where the crystal conducts best. That polarisation's ε₁ first rises through zero at 0.97 eV, but with an ε₂ of 17 that is too damped to count as a plasmon. The lowest zero that is sharp, or has little loss, is the plasmon at 12.28 eV.", "Up to 8 eV, the mean ε₂ of the transitions between bands has a local peak of 39 at 1.8 eV. For light polarised along a, the ε₂ of the transitions between bands is already over 1 at 0.3 eV, the lowest energy that is looked at, so no onset is given. A clear window, in which it stays under 1 just above the plasmon, is looked for only where the plasmon lies under 5 eV.", "At 633 nm, by axis, ε is −6.4 + 27i along a, −15 + 41i along b and 0.63 + 36i along c. Depending on the polarisation, it reflects 63% along a, 71% along b and 62% along c, a contrast of 9 points.", "The absorption of a small sphere of it in water has no strong, clear peak between 0.5 and 5 eV, but rises to 148 μm² per μm³ by 5 eV. The sphere's plasmon needs ε₁ near −3.5 and a small ε₂.", "From 0.60 eV to 0.97 eV, ε₁ is negative for one polarisation and positive for another, and that is the widest of several such stretches. But to count as hyperbolic it has to be larger in size than ε₂ in both, and no such range is 0.05 eV wide. Within that stretch it comes nearest at 0.86 eV, where ε is −6.3 + 19i along a, −11 + 17i along b and 13 + 30i along c."]}, "run_times": {"this_property": ["r²SCAN single point with independent-particle optics (12 atoms, 225 k-points, 153 bands, k·p interpolation between the k-points): 2.1 min on 4 vCPUs (AMD EPYC)."]}}